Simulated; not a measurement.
{"formula": "HgGeSe", "space_group": "C2/m", "property": "surface energy and work function", "of": {"face": "(1 0 0)", "termination": "Hg, with Ge at 2.33 Å beneath it as cut"}, "method": {"name": "r²SCAN+rVV10 on a slab", "program": "dft", "known_error": "In our r²SCAN tests, work functions were 0.2 eV too low on average and up to 0.7 (37 faces of 16 crystals), and five elements' mean surface energies within 21% of measurement; compounds' are untested."}, "notes": ["The surface stress is rough: in our test on one face of a metal, it went from 0.8 to 1.9 N/m with the mesh and the thickness.", "The cut breaks 11.1 Hg–Hg (2.85 to 2.96 Å) bonds per nm², for the two new faces together.", "The slab is bare and stoichiometric. A learned potential (PET-OMat) chose its cut and starting positions, from which r²SCAN+rVV10 relaxed it, with its middle held. A reconstruction may have been missed, and no other thickness was tried.", "The values leave out spin–orbit coupling."], "caution": "Some of these results are doubtful; see the notes after them.", "structure": {"cell": {"a": 17.924, "b": 3.582, "c": 5.022, "beta": 87.39}, "sites": [["Hg", "4i", 0.0407, 0, 0.2373], ["Ge", "4i", 0.3288, 0, 0.6037], ["Se", "4i", 0.1851, 0, 0.7471]], "relaxed_in": "r²SCAN+rVV10", "starting_structure": "a calculated one from the Alexandria database", "slab": {"atoms": 12, "thickness_A": 17.9, "surface_cell": {"a": 3.58, "b": 5.02, "gamma": 90.0}}}, "values": {"surface_energy_J_per_m2": null, "work_function_eV": null, "tensile_surface_stress_averaged_over_directions_N_per_m": 0.0, "outer_atoms_move_out_from_slab_middle_A": {"Hg": 0.23}}, "ground_state": {"method": "r²SCAN+rVV10", "program": "dft", "energy_above_hull_meV_per_atom": 131, "magnetic_order": "none"}, "notes_on_the_results": {"notes": ["Relaxed in a learned potential, the crystal would itself distort in this face's cell. That may have lowered the surface energy by up to 0.05 J/m², so it isn't given as a value. The slab's free planes may have distorted too, so its other values are less sure.", "The crystal has next to no gap, but the slab has one of 0.25 eV, and its Fermi level is taken at the middle of that. So its levels are unreliable, and aren't given as values.", "The atoms of so soft a crystal can stay where the learned potential left them, with forces under the limit, so the outer atoms' moves are unsure.", "Another cut of this face, which the learned potential puts about as low or lower, wasn't calculated to the end or failed a check.", "The remaining notes are on the crystal's structure and ground state.", "The crystal's relaxation moved far from the starting structure.", "The crystal's strongest bonds, judged by their lengths, formed chains before its relaxation, and now form a three-dimensional network.", "Another structure of this formula, one from Alexandria in space group P2_1/m, lies 59 meV per atom below the crystal."]}, "run_times": {"this_property": ["The learned potential PET-OMat, first guess at the structure, which DFT may not use (6 atoms): 14 s on 4 vCPUs (AMD EPYC).", "The learned potential PET-OMat, screening and relaxations of candidate slabs, 3 runs (at most 112 atoms): from 42 s (1 face) to 5.8 min (14 faces) on 16 vCPUs (Intel Xeon), summing to 9.1 min.", "r²SCAN+rVV10 relaxation in a fixed cell, 5 runs (cell with vacuum): from 31 s (12 atoms, 88 k-points, 5 steps) to 11 min (30 atoms, 44 k-points, 12 steps) on 16 vCPUs, summing to 15 min.", "r²SCAN+rVV10 single point, 8 runs: from 27 s (12 atoms, 176 k-points, cell with vacuum) to 3.8 min (30 atoms, 96 k-points, cell with vacuum) on 16 vCPUs (Intel Xeon), summing to 12 min.", "r²SCAN+rVV10 single point with band energies, 4 runs (cell with vacuum): from 40 s (12 atoms, 176 k-points, bands at 37 k-points) to 2.3 min (30 atoms, 96 k-points, bands at 25 k-points) on 16 vCPUs, summing to 5.0 min.", "Together these used 11 vCPU-hours.", "These runs were for 5 cuts of its faces together."]}}